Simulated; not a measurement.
{"formula": "TeO2F2", "space_group": "P4/mmm", "property": "refractive index and optical absorption", "method": {"name": "r²SCAN+rVV10 by independent particles, moved to HSE06's gap, without excitons, local fields, phonons or spin–orbit coupling", "program": "dft", "known_error": "In our tests on 54 crystals with direct gaps over 1.2 eV, it missed the refractive index measured below the gap by 3% on average, while Abbe numbers were about a quarter too high, and absorption near the edge was often only half the measured."}, "notes": ["Local fields would lower the index and the absorption most for light polarised perpendicular to its layers. In our tests on four layered semiconductors, that index less the one within the layers was 0.2 to 0.6 too high, so a large birefringence may be half the real one, and a small one many times too small or of the wrong sign. If p, d or f levels of Te form a band edge, spin–orbit coupling mixes them, which can shrink the spread between polarisations.", "The onsets share the error of HSE06's gap. In our tests on 150 semiconductors to which it gave 1 to 4 eV, HSE06 missed the measured gap by 0.3 eV on average, and was up to about 1 eV too narrow in ionic ones."], "caution": "Some of these results are doubtful; see the notes after them.", "values": {"refractive_index_at_long_wavelengths": 1.53, "electronic_permittivity": 2.34, "refractive_index_at_589_nm": 1.55, "refractive_index_at_589_nm_by_polarisation": {"across c": 1.58, "along c": 1.5}, "birefringence_at_long_wavelengths": 0.069, "birefringence_at_589_nm": 0.081, "abbe_number": null, "onset_of_direct_absorption_at_1_per_μm_eV": 3.75, "onset_above_band_gap_eV": 1.61, "onset_of_direct_absorption_at_10_per_μm_eV": 5.37, "direct_absorption_at_589_nm_per_μm": 0, "efficiency_of_an_ideal_solar_cell_0.5_μm_thick_by_direct_absorption_percent": 0.2}, "structure": {"cell": {"a": 3.734, "c": 6.434}, "sites": [["Te", "1a", 0, 0, 0], ["O", "2f", 0, 0.5, 0], ["F", "2g", 0, 0, 0.2862]], "relaxed_in": "r²SCAN+rVV10", "starting_structure": "a calculated one from the Open Quantum Materials Database"}, "ground_state": {"method": "r²SCAN+rVV10", "program": "dft", "energy_above_hull_meV_per_atom": 133, "magnetic_order": "none"}, "notes_on_the_results": {"notes": ["Every transition is moved up by 1.10 eV, which makes the least direct gap 3.73 eV, as in HSE06. The band gap in HSE06 is 2.14 eV, and without phonons nothing is absorbed between the two.", "The transition across r²SCAN+rVV10's least direct gap, at Γ, is allowed: its Kane energy 2|p|²/m is 1.12 eV, as a mean over polarisations (1.7 across c and 0.00 along c). That is summed over the 3 transitions within about 0.03 eV of the lowest.", "Some polarisation reaches 1 per μm at 3.74 eV, and at 4.59 eV all of them do, a spread of 0.85 eV. By axis, it is first reached at 3.74 eV across c and 4.59 eV along c.", "Up to 11 eV, the mean ε₂, smoothed by 0.1 eV, has peaks of 0.67 at 5.7 eV and 1.8 at 8.8 eV.", "The mean index rises by 0.0192 from 656 to 486 nm, for an Abbe number of 28.9, which doesn't count, since with phonons the crystal would absorb some of that light across its indirect gap.", "Sunlight (AM1.5G) offers 11.6 mA/cm² above the band gap of 2.14 eV, of which a film 500 nm thick on a mirror, with no reflection at its front, absorbs 0.1 by direct transitions. With only the radiative loss of a perfect absorber with that gap, a film's efficiency would be 0.2%. With so indirect a gap a real film also absorbs with a phonon's help, as silicon does, and could be far more efficient.", "The remaining notes are on the crystal's structure and ground state.", "At its size, the gap in r²SCAN+rVV10 is typically 20 to 40% too narrow, by our tests, and can be under half the real one."]}, "run_times": {"this_property": ["HSE06 single point with band energies (5 atoms, 245 k-points, bands at 3 k-points): 13 s on 16 vCPUs (AMD EPYC).", "r²SCAN+rVV10 single point with independent-particle optics (5 atoms, 192 k-points, 48-point k-mesh for the optics, 40 bands, k·p interpolation between the k-points): 18 s on 4 vCPUs (AMD EPYC).", "r²SCAN+rVV10 single point with independent-particle optics (5 atoms, 192 k-points, 1 k-point for the optics, 10 empty bands): 10 s on 4 vCPUs (AMD EPYC).", "Together these used 5.3 vCPU-minutes."]}}